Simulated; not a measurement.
{"formula": "InCr5S8", "space_group": "P1", "property": "effective masses", "method": {"name": "r²SCAN without spin–orbit coupling or phonons, as the bare bands' conductivity masses, averaged over each edge's carriers at 300 K", "program": "The DFT code and BoltzTraP2 26.3.1", "known_error": "We have no test on magnets or on bands as narrow as its holes', whose masses depend strongly on the functional, and whose real carriers often hop as small polarons."}, "notes": ["A carrier's mass is the harmonic mean over directions.", "The distance to the next band is the least at one k-point, among the states within 0.1 eV of the edge.", "Spin–orbit coupling on its heavy atoms can change the masses markedly.", "The moments are held in their order, which a real crystal may have lost at 300 K. Another order, even of nearly the same energy, can halve or double a heavy mass.", "The remaining notes are on the crystal's structure and ground state.", "r²SCAN can choose the wrong magnetic order, or give one to a crystal that really has none."], "caution": "The crystal's structure or ground state is in some doubt; see the notes after the results.", "structure": {"cell": {"a": 3.415, "b": 8.715, "c": 9.117, "alpha": 75.19, "beta": 79.32, "gamma": 89.78}, "sites": [["In", "1a", 0, 0, 0], ["Cr", "1a", 0.2699, 0.4996, 0.9998], ["Cr", "1a", 0.5504, 0.1656, 0.411], ["Cr", "1a", 0.5953, 0.5172, 0.3166], ["Cr", "1a", 0.9054, 0.482, 0.6835], ["Cr", "1a", 0.9489, 0.8335, 0.589], ["S", "1a", 0.0134, 0.3421, 0.4802], ["S", "1a", 0.086, 0.0107, 0.3397], ["S", "1a", 0.1656, 0.6711, 0.1706], ["S", "1a", 0.3355, 0.3279, 0.8293], ["S", "1a", 0.4127, 0.9886, 0.6603], ["S", "1a", 0.486, 0.657, 0.5198], ["S", "1a", 0.6924, 0.3446, 0.1524], ["S", "1a", 0.8405, 0.6546, 0.8474]], "relaxed_in": "r²SCAN", "starting_structure": "a calculated one from the Materials Project"}, "values": {"electron_mass_mₑ": 0.91, "electron_masses_by_direction_mₑ": {"at 7° from a": 0.35, "at 12° from the normal to the ac plane": 3.2, "at 14° from c": 8.9}, "electron_density_of_states_mass_mₑ": 2.5, "effective_density_of_conduction_states_at_300_K_per_cm3": 9.9e+19, "distance_to_the_next_conduction_band_of_its_spin_eV": 0.19, "hole_mass_mₑ": 5.9, "hole_masses_by_direction_mₑ": {"at 10° from the normal to the ac plane": 3.5, "at 29° from a": 6.7, "at 16° from [10−1]": 14}, "hole_density_of_states_mass_mₑ": 8.4, "effective_density_of_valence_states_at_300_K_per_cm3": 6.1e+20, "distance_to_the_next_valence_band_of_its_spin_eV": 0.01}, "ground_state": {"method": "r²SCAN", "program": "dft", "energy_above_hull_meV_per_atom": 0, "magnetic_order": "antiferromagnetic"}, "notes_on_the_results": {"notes": ["The magnetic cell is twice as large as the crystal's primitive cell. That folds the bands, so the next band can be the same one, brought from another wavevector.", "The remaining notes are on the crystal's structure and ground state.", "The crystal's structure is within 0.1 Å of space group C2.", "The crystal's relaxation began in space group Cm with 14 atoms in the primitive cell, and didn't keep that symmetry.", "In rougher runs, whose k-points may differ, another magnetic order lies only 1.4 meV per Cr above the one that is given, and has a gap in r²SCAN that is about 0.4 eV narrower.", "Without a U, the gap in r²SCAN of a compound with moments on an open d shell can be several times too narrow."]}, "run_times": {"this_property": ["r²SCAN single point with band energies, 7 runs (28 atoms, 96 k-points, spin-polarised): from 75 s (bands at 2 k-points) to 5.5 min (bands at 320 k-points) on 16 vCPUs (AMD EPYC), summing to 25 min.", "BoltzTraP2, band interpolation and Boltzmann transport (28 atoms, 22 bands, 719 irreducible k-points): 35 s on 4 vCPUs (Intel Xeon).", "Together these used 6.7 vCPU-hours."]}}